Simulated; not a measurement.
{"formula": "Ba2CaMoO6", "space_group": "C2/m", "property": "spin–orbit splittings at the band edges", "method": {"name": "r²SCAN with spin–orbit coupling", "program": "dft", "known_error": "In our tests on 11 semiconductors with no atom heavier than tellurium, r²SCAN's split-off energies were typically 5% under the measured ones (in Carrier and Wei, arXiv:cond-mat/0403409), while its gaps are usually too narrow, and its spin splittings have had only one test against measurement (Sakano et al., arXiv:1205.3005)."}, "notes": ["The bands, and so the gap, were made self-consistent with spin–orbit coupling, with no atom moved.", "The crystal has an inversion, which with time reversal keeps every level twofold, so no band's spins are split.", "Coordinates of k are in the reciprocal axes of the conventional cell.", "The remaining notes are on the crystal's structure and ground state.", "The gap in r²SCAN is typically 20 to 30% too narrow, by our tests."], "structure": {"cell": {"a": 10.265, "b": 5.922, "c": 5.954, "beta": 125.34}, "sites": [["Ba", "4i", 0.2498, 0, 0.7487], ["Ca", "2a", 0, 0, 0], ["Mo", "2d", 0, 0.5, 0.5], ["O", "4i", 0.2721, 0, 0.2339], ["O", "8j", 0.0198, 0.2709, 0.2926]], "relaxed_in": "r²SCAN", "starting_structure": "a calculated one from the Alexandria database"}, "values": {"r²SCAN_gap_without_the_coupling_eV": 2.58, "r²SCAN_gap_with_the_coupling_eV": 2.58, "valence_top_at": "zone-boundary point k = (0.5, 0.5, −0.5)", "conduction_bottom_at": "zone-boundary point k = (1, 0, 0)", "valence_spin_splitting_meV": 0, "valence_spin_splitting_coefficient_α_eV_Å": 0, "conduction_spin_splitting_meV": 0, "conduction_spin_splitting_coefficient_α_eV_Å": 0}, "ground_state": {"method": "r²SCAN", "program": "dft", "energy_above_hull_meV_per_atom": 0, "magnetic_order": "none"}, "notes_on_the_results": {"notes": ["Without the coupling, neither edge is a threefold level that lies clear of the other bands, so no split-off energy is given."]}, "run_times": {"this_property": ["r²SCAN+SOC single point with band energies (10 atoms, 4×4×4 k-mesh, with a search for the band edges over many further k-points): 11 s on 16 vCPUs (Intel Xeon)."]}}